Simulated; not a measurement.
{"formula": "NbF5", "space_group": "Pmc2_1", "property": "effective masses", "method": {"name": "r²SCAN+rVV10 without spin–orbit coupling or phonons, as the bare bands' conductivity masses, averaged over each edge's carriers at 300 K", "program": "The DFT code and BoltzTraP2 26.3.1"}, "notes": ["A carrier's mass is the harmonic mean over directions.", "The distance to the next band is the least at one k-point, among the states within 0.1 eV of the edge.", "A density-of-states mass gives the effective density of states at 300 K, and can lie under the conductivity mass where a band isn't parabolic.", "Values are capped at 50 mₑ. A heavier mass is only rough, and the interpolation's noise can make it far too light.", "Coordinates of k are in the reciprocal axes of the conventional cell.", "The remaining notes are on the crystal's structure and ground state.", "The gap of a halide in r²SCAN+rVV10 is typically 25 to 35% too narrow, by our tests."], "caution": "Some of these results are doubtful; see the notes after them.", "values": {"electron_mass_mₑ": 5.8, "electron_masses_by_direction_mₑ": {"along a": 2.0, "along c": "over 50", "along b": "over 50"}, "electron_density_of_states_mass_mₑ": 12, "effective_density_of_conduction_states_at_300_K_per_cm3": 1.1e+21, "conduction_bottom_at": "Γ", "distance_to_the_next_conduction_band_eV": 0.0, "hole_mass_mₑ": 25, "hole_masses_by_direction_mₑ": {"along c": 19, "along a": 20, "along b": "over 50"}, "hole_density_of_states_mass_mₑ": 18, "effective_density_of_valence_states_at_300_K_per_cm3": 1.9e+21, "valence_top_at": "zone-boundary point k = (0.5, 0, 0)", "distance_to_the_next_valence_band_eV": 0.0}, "structure": {"cell": {"a": 5.75, "b": 7.323, "c": 9.276}, "sites": [["Nb", "2a", 0, 0.0622, 0], ["Nb", "2b", 0.5, 0.4002, 0.1064], ["F", "2a", 0, 0.0842, 0.6638], ["F", "2a", 0, 0.2871, 0.9076], ["F", "2b", 0.5, 0.3048, 0.9202], ["F", "2b", 0.5, 0.368, 0.3044], ["F", "4c", 0.242, 0.0512, 0.4086], ["F", "4c", 0.2449, 0.2002, 0.1252], ["F", "4c", 0.2646, 0.4322, 0.591]], "relaxed_in": "r²SCAN+rVV10", "starting_structure": "a guess, made by putting other elements into another crystal's structure, and relaxing or resizing it with learned potentials"}, "ground_state": {"method": "r²SCAN+rVV10", "program": "dft", "energy_above_hull_meV_per_atom": 28, "magnetic_order": "none"}, "notes_on_the_results": {"notes": ["Electrons, whose edge lies at Γ: 1.99 mₑ along a, 110 along c and 530 along b, with a harmonic mean of 5.83. Their density-of-states mass, with all bands and valleys, is 12.1 mₑ. At the edge's own wavevector, the next band lies 0.04 eV higher. Among the states within 0.1 eV of the edge, that vertical distance falls to zero.", "Holes, whose edge lies at the zone-boundary point k = (0.5, 0, 0): 18.6 mₑ along c, 20.1 along a and 65 along b, with a harmonic mean of 25.3. Their density-of-states mass, with all bands and valleys, is 17.7 mₑ. At the edge's own wavevector, the next band lies 0.09 eV lower. Among the states within 0.1 eV of the edge, that vertical distance falls to zero.", "The remaining notes are on the crystal's structure and ground state.", "The crystal's relaxation began in space group P2_1 with 24 atoms in the primitive cell, and ended within 0.03 Å of the higher symmetry of space group Pmc2_1.", "The crystal lies 28 meV per atom above another structure of this formula, one from the Materials Project in space group C2/m."], "on_the_method": {"known_error": "We have no test on bands as narrow as its electrons' and holes', whose masses depend strongly on the functional, and whose real carriers often hop as small polarons."}}, "run_times": {"this_property": ["r²SCAN+rVV10 single point with band energies, 5 runs (24 atoms, 24 k-points): from 15 s (bands at 42 k-points) to 50 s (bands at 320 k-points) on 16 vCPUs (AMD EPYC), summing to 3.0 min.", "r²SCAN+rVV10 single point with band energies (24 atoms, 24 k-points, bands at 1 k-point): 15 s on 4 vCPUs (AMD EPYC).", "BoltzTraP2, band interpolation and Boltzmann transport (24 atoms, 17 bands, 537 irreducible k-points): 9 s on 4 vCPUs (AMD EPYC).", "Together these used 50 vCPU-minutes."]}}